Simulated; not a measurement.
{"formula": "CuNiSbS3", "space_group": "P2_12_12_1", "property": "point defect", "of": {"defect": "Sb on Ni's site"}, "method": {"name": "r²SCAN supercell at one k-point, searched from several starting structures in PBEsol, corrected for its size, and set against HSE06's band edges", "program": "VASP 6.6.1, with our DFT code for the band edges and the permittivity, and pydefect 0.10.1 for the correction", "known_error": "This sort of defect wasn't checked systematically, but donors' levels deeper than 0.1 eV were 0.4 eV from measured ones on average, and anion vacancies' 0.6 eV; formation energies were 0.5 eV off for Schottky and Frenkel pairs, nearly all in halides, and a like calculation of neutral oxygen vacancies was 0.8 eV off."}, "notes": ["Only the nearest neighbours are listed, so longer bonds may be left out.", "The remaining notes are on the crystal's structure and ground state.", "r²SCAN puts Cu's and Ag's filled d levels too high, so such a compound's gap is typically 0.6 to 1.1 eV too narrow, and can close."], "caution": "Some of these results are doubtful; see the notes after them.", "values": {"host_band_gap_eV": 1.42, "stable_charges": [1, 0], "further_charges_may_be_stable": true, "transition_levels": [{"charges": "+1/0", "above_valence_band_eV": null, "below_conduction_band_eV": null}], "formation_energy_with_fermi_level_at_valence_band_top_eV": {"+1": 0.38, "0": null}, "formation_energy_with_fermi_level_in_mid_gap_eV": 1.09, "growth_for_these_energies": {"favours_the_defect": "most", "chemical_potentials_from_elements_at_0_K_eV": {"Sb": -0.03, "Ni": -0.54}, "in_equilibrium_with": ["solid Sb₂S₃ from the Materials Project", "solid Cu₉Sb₄S₁₂ (structure by analogy)", "solid NiSbS from the Materials Project"]}, "opposite_growth": {"chemical_potentials_from_elements_at_0_K_eV": {"Sb": -0.14, "Ni": -0.5}, "in_equilibrium_with": ["solid Ni₃S₄ from the Materials Project", "solid Cu₉Sb₄S₁₂ (structure by analogy)", "solid NiS"], "adds_to_formation_energy_eV": 0.15}}, "structure": {"cell": {"a": 4.907, "b": 7.44, "c": 12.326}, "sites": [["Cu", "4a", 0.0201, 0.1209, 0.4366], ["Ni", "4a", 0.0081, 0.6291, 0.7488], ["Sb", "4a", 0.0458, 0.1275, 0.1331], ["S", "4a", 0.2146, 0.1253, 0.9094], ["S", "4a", 0.223, 0.6296, 0.9075], ["S", "4a", 0.2191, 0.3768, 0.7045]], "relaxed_in": "r²SCAN", "starting_structure": "a calculated one from the Materials Project"}, "ground_state": {"method": "r²SCAN", "program": "our DFT code", "energy_above_hull_meV_per_atom": 0, "magnetic_order": "none"}, "notes_on_the_results": {"notes": ["Charges from +3 to +1 were calculated, in a supercell of 96 atoms whose images lie 12.3 Å apart. There, at one mean-value k-point, away from Γ, VASP relaxed ten defect structures with PBEsol, and then, with r²SCAN, the best at each charge that the defect held. A relaxation stops, often at its first step in the second functional, once it is predicted to gain under 4 meV more in the first or 8 meV in the second, and that gain is counted. One that runs out of steps may have up to 50 meV left. The size correction (after Kumagai and Oba) uses a static permittivity of 22 to 29 by axis, from our DFT code's perturbation theory with r²SCAN. That functional gives this crystal a direct gap of only 0.50 eV, so the permittivity is a rough one, from a coarse k-mesh that avoids the points of high symmetry.", "Aligned by the mean electrostatic potential, HSE06's valence-band top lies 0.59 eV below r²SCAN's, and its conduction-band bottom 0.35 eV above r²SCAN's, whose gap is 0.48 eV with the supercell's settings. These values leave out spin–orbit coupling, which narrows the ground state's gap by 0.02 eV. Unless it is said below, a deep level stays put while those edges move, so its depth changes by that edge's shift.", "The level (+1/0) isn't settled: at a charge of 0, not every starting structure settled in the search for a distortion that traps its electron. It isn't known whether the defect can turn negative.", "At a charge of +1, it has 4 S at 2.53 to 2.62 Å and 1 Sb at 3.05 Å, where Ni had 4 S at 2.23 Å, and lies 0.6 Å off the site.", "These further numbers aren't settled. With a calculated band mass of 0.62 free-electron masses, a hydrogen-like model would bind the electron at a charge of 0 by roughly 0.013 eV.", "These numbers aren't settled, and are only for information. With the Fermi level at the valence-band top, the formation energy came out at 1.79 eV or less at a charge of 0. A bound isn't a run's energy, but that of the next charge with a weakly bound carrier added.", "The supercell's shape and volume were held, and the strain around this Sb reaches its images, so the formation energies may be too high or too low."]}, "run_times": {"this_property": ["Our DFT code, r²SCAN single point (24 atoms, 24 k-points): 29 s on 4 vCPUs (AMD EPYC).", "Our DFT code, HSE06 single point with band energies (24 atoms, 54 k-points, bands at 5 k-points): 7.3 min on 32 vCPUs (AMD EPYC).", "Our DFT code, r²SCAN single point with band energies (24 atoms, 48 k-points, bands at 4 k-points): 46 s on 4 vCPUs (AMD EPYC).", "Our DFT code, r²SCAN DFPT permittivity and Born charges with their ground state (24 atoms, 30 k-points): 20 min on 16 vCPUs (AMD EPYC).", "Our DFT code, r²SCAN DFPT Γ-point phonons with their ground state (24 atoms, 30 k-points): 3.2 h on 16 vCPUs (AMD EPYC).", "pydefect, finite-size charge corrections, 11 runs: 2 to 3 s each on 4 vCPUs (AMD EPYC), summing to 28 s.", "Its runs, timed or not, include those on the perfect crystal, and any on an element, but not those behind its hull of competing phases."]}}